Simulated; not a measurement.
{"formula": "La2MgNi3Ge4", "space_group": "P-4m2", "property": "relaxed structure and formation energy", "method": {"name": "r²SCAN", "program": "dft", "known_error": "On alloys and other crystals with few anions or none in our tests, it missed measured formation enthalpies by 0.05 eV per atom and volumes by 1.5% on average. Its competing phases and elements may have used any of our builds. Put on one zero, their energies agreed within 0.13 meV per atom in nine of ten, but about one magnetic run in fifty ended in another state."}, "notes": ["A learned potential took the relaxation's first steps, and DFT finished it. No distortion of lower symmetry was looked for, except any that an order of spins or orbitals brings, so the crystal may be unstable against one.", "The hull is built from a list of measured and predicted phases of these elements, in the same method. Most of those were relaxed by a learned potential and then loosely by DFT, which in a few left the potential's cell as it was.", "In our tests the cohesive energies of 22 transition metals missed by 0.4 eV per atom on average, and a compound carries its elements' errors in proportion.", "The states at the Fermi level are averaged over about 0.1 eV.", "A label such as Ni1 counts that element's sites, in the structure's order.", "Our list of phases has no other structure of this formula, so none was compared."], "structure": {"cell": {"a": 4.219, "c": 10.216}, "sites": [["La", "2g", 0, 0.5, 0.2631], ["Mg", "1a", 0, 0, 0], ["Ni", "1b", 0.5, 0.5, 0], ["Ni", "2g", 0, 0.5, 0.6139], ["Ge", "1c", 0.5, 0.5, 0.5], ["Ge", "1d", 0, 0, 0.5], ["Ge", "2g", 0, 0.5, 0.8509]], "relaxed_in": "r²SCAN", "before_relaxation": {"source": "a calculated one from the Alexandria database", "space_group": "P-4m2", "cell": {"a": 4.243, "c": 10.279}, "sites": [["La", "2g", 0, 0.5, 0.2623], ["Mg", "1a", 0, 0, 0], ["Ni", "1b", 0.5, 0.5, 0], ["Ni", "2g", 0, 0.5, 0.6148], ["Ge", "1c", 0.5, 0.5, 0.5], ["Ge", "1d", 0, 0, 0.5], ["Ge", "2g", 0, 0.5, 0.8497]]}}, "values": {"formation_energy_eV_per_atom": -0.676, "energy_above_hull_meV_per_atom": 33, "cohesive_energy_eV_per_atom": 4.58, "band_gap_eV": 0.0, "states_at_fermi_level_per_eV_per_atom": 0.45, "unenhanced_sommerfeld_coefficient_mJ_per_K2_per_mol_of_atoms": 1.07, "density_g_per_cm3": 7.02, "volume_Å3_per_atom": 18.19, "magnetic_order": "none", "dimensions_of_bonding": 3, "is_polar": false, "nearest_neighbours_Å": {"Ni–Ge": 2.41, "Mg–Ge": 2.6, "La–Ge": 3.2}, "neighbours": {"La": "8 Ge (4 at 3.20 and 4 at 3.21 Å), 6 Ni (4 at 3.24 and 2 at 3.42 Å) and 2 Mg at 3.42 Å", "Mg": "4 Ge at 2.60 Å, 4 Ni at 2.98 Å and 4 La at 3.42 Å", "Ni1": "4 Ge at 2.60 Å, 4 Mg at 2.98 Å and 4 La at 3.42 Å", "Ni2": "5 Ge (4 at 2.41 and 1 at 2.42 Å) and 4 La at 3.24 Å", "Ge1 and Ge2": "4 Ni at 2.41 Å, 4 Ge at 2.98 Å and 4 La at 3.21 Å", "Ge3": "3 Ni (1 at 2.42 and 2 at 2.60 Å), 2 Mg at 2.60 Å and 4 La at 3.20 Å"}, "shortest_distances_of_other_pairs_Å": {"Ni–Ni": 3.78}, "lowest_mixture_of_other_formulas": [{"formula": "LaNi2Ge2", "space_group": "I4/mmm", "share_of_atoms": 0.5, "formation_energy_eV_per_atom": -0.701, "structure_is_from": "the Materials Project"}, {"formula": "LaMgNiGe2", "space_group": "P4/nmm", "share_of_atoms": 0.5, "formation_energy_eV_per_atom": -0.717, "structure_is_by_analogy": true}], "energy_above_that_mixture_meV_per_atom": 33}, "notes_on_the_results": {"notes": ["The formation energy is relative to double hcp La, hcp Mg, ferromagnetic fcc Ni and diamond Ge.", "No lower state came from starting with parallel or opposed spins."]}, "run_times": {"relaxation_and_ground_state": ["The learned potential PET-OMat, first guess at the structure, which DFT may not use (10 atoms): 12 s on 4 vCPUs (AMD EPYC).", "r²SCAN single point, 8 runs (10 atoms): from 13 s (196 k-points, light settings) to 28 s (486 k-points) on 4 vCPUs (AMD EPYC), summing to 2.7 min.", "r²SCAN single point, 3 runs (20 atoms, spin-polarised, light settings): from 18 s (100 k-points) to 21 s (98 k-points) on 16 vCPUs (AMD EPYC), summing to 59 s.", "r²SCAN relaxation (10 atoms, 200 k-points, 4 steps): 23 s on 4 vCPUs (AMD EPYC).", "r²SCAN single point with band energies (10 atoms, 256 k-points, bands at 126 k-points): 15 s on 16 vCPUs (AMD EPYC).", "Together these used 33 vCPU-minutes."]}}